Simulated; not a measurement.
{"formula": "MnSe5", "space_group": "P2/m", "property": "refractive index and optical absorption", "method": {"name": "r²SCAN+rVV10 by independent particles, moved to HSE06's gap, without excitons, local fields, phonons or spin–orbit coupling", "program": "dft", "known_error": "We have no test on magnets, and in our tests on 54 other crystals with direct gaps over 1.2 eV, it missed the refractive index measured below the gap by 3% on average."}, "notes": ["In a magnet one shift for all transitions is crude, and those within an ion's own shell, which colour many such crystals, are missing. Local fields would lower the index and the absorption most for light polarised perpendicular to its layers. In our tests on four layered semiconductors, that index less the one within the layers was 0.2 to 0.6 too high, so a large birefringence may be half the real one, and a small one many times too small or of the wrong sign.", "HSE06 can hold up moments and open a false gap in a compound that is really a metal, as many with one d electron or a mixed valence are.", "The onsets share the error of HSE06's gap. In our tests on 44 magnetic insulators of 3d metals, HSE06 missed the measured gap, mostly an edge of absorption, by 0.7 eV on average, and was usually too wide.", "The remaining notes are on the crystal's structure and ground state.", "Without a U, the gap in r²SCAN+rVV10 of a compound with moments on an open d shell can be several times too narrow.", "r²SCAN+rVV10 can choose the wrong magnetic order, or give one to a crystal that really has none."], "structure": {"cell": {"a": 6.347, "b": 3.623, "c": 5.902, "beta": 91}, "sites": [["Mn", "1a", 0, 0, 0], ["Se", "1e", 0.5, 0.5, 0], ["Se", "2m", 0.3161, 0, 0.252], ["Se", "2n", 0.1472, 0.5, 0.7596]], "relaxed_in": "r²SCAN+rVV10", "starting_structure": "a calculated one from the Alexandria database"}, "values": {"refractive_index_at_long_wavelengths": 5.03, "electronic_permittivity": 25.3, "refractive_index_at_589_nm": 5.0, "refractive_index_at_589_nm_by_polarisation": {"at 18° from a": 4.92, "along b": 5.3, "at 17° from c": 4.86}, "birefringence_at_long_wavelengths": 1.18, "birefringence_at_589_nm": 0.442, "abbe_number": null, "onset_of_direct_absorption_at_1_per_μm_eV": 0.81, "onset_above_band_gap_eV": 0.37, "onset_of_direct_absorption_at_10_per_μm_eV": 1.07, "direct_absorption_at_589_nm_per_μm": 59, "efficiency_of_an_ideal_solar_cell_0.5_μm_thick_by_direct_absorption_percent": 9.9}, "ground_state": {"method": "r²SCAN+rVV10", "program": "dft", "energy_above_hull_meV_per_atom": 102, "magnetic_order": "antiferromagnetic"}, "notes_on_the_results": {"notes": ["Every transition is moved up by 0.15 eV, which makes the least direct gap 0.62 eV, as in HSE06. The band gap in HSE06 is 0.45 eV, and without phonons nothing is absorbed between the two.", "The transition across r²SCAN+rVV10's least direct gap is allowed: its Kane energy 2|p|²/m is 1.19 eV, as a mean over polarisations.", "Some polarisation reaches 1 per μm at 0.71 eV, and at 0.84 eV all of them do, a spread of 0.13 eV. The first polarisation lies at 33° from a and the last at 20° from c, 76° apart.", "Up to 8 eV, the mean ε₂, smoothed by 0.1 eV, has a peak of 30 at 2.3 eV.", "Light of 589 nm lies above the direct gap, so the index there is the real part of a complex one, which we haven't tested and which can change fast with the wavelength. The mean index doesn't rise from 656 nm to 486, where it is 4.80 and 4.13, so it has no Abbe number.", "Sunlight (AM1.5G) offers 66.8 mA/cm² above the band gap of 0.45 eV, of which a film 500 nm thick on a mirror, with no reflection at its front, absorbs 56.4 by direct transitions. With only the radiative loss of a perfect absorber with that gap, a film's efficiency would be 9.9%."]}, "run_times": {"this_property": ["HSE06 single point with band energies, 2 runs (12 atoms, 24 k-points, bands at 8 k-points, spin-polarised): 31 to 35 s each on 16 vCPUs (AMD EPYC).", "PBEsol+U single point, 6 runs (12 atoms, 12 k-points, spin-polarised): 7 to 9 s each on 4 vCPUs (AMD EPYC), summing to 50 s.", "PBEsol+U search for the lowest filling of the orbitals (12 atoms, 12 k-points, spin-polarised, light settings): 7 s on 4 vCPUs (AMD EPYC).", "r²SCAN+rVV10 single point with independent-particle optics (12 atoms, 150 k-points, 75-point k-mesh for the optics, 156 bands, k·p interpolation between the k-points, spin-polarised): 57 s on 16 vCPUs (AMD EPYC).", "r²SCAN+rVV10 single point with independent-particle optics (12 atoms, 150 k-points, 1 k-point for the optics, 26 empty bands, spin-polarised): 39 s on 16 vCPUs (AMD EPYC).", "Together these used 47 vCPU-minutes."]}}